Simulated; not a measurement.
{"material": "amorphous Ta₀.₇Si₀.₃O₂.₃₅ on monolayer MoS₂", "family": "amorphous insulators on monolayer channels", "design": {"channel": "MoS2", "host": "Ta", "guest": "Si", "share": 0.3, "nitrogen": 0}, "what": "one periodic stack of amorphous Ta₀.₇Si₀.₃O₂.₃₅ and monolayer MoS₂, with two interfaces", "formula": "Mo12Ta24H8O84S24Si10", "method": "A stack is periodic, with one perfect trigonal prismatic sheet of 12 formula units between the two faces of a film of the insulator. The film was melted and quenched alone by the learned potential PET-MAD, with every mass set to 25 u, and four hydrogens on each face, which extra anions balance (two H₂O in an oxide). Restraints kept it within 21 Å, the anions apart, and each hydrogen on an anion near its face. That potential, with D3's dispersion, laid the sheet on the film and set the stack's height. Then r²SCAN+rVV10 relaxed its atoms for up to about eight steps at Γ, and r²SCAN at one other k-point lined up the sheet and the film's middle by the potentials at their atoms. The insulator's edges are medians over 6 cells of the glass alone, which PET-MAD quenched and r²SCAN relaxed. They are from PBE0 with 1/ε∞ of exact exchange, in one snapshot of PET-MAD's zero-point and 300 K vibrations. The sheet is cut from the 2H crystal, as r²SCAN+rVV10 relaxes that. Its edges are the free sheet's in HSE06, each moved as spin–orbit coupling moves r²SCAN's. The code is our DFT code, but for the crystal, the spin–orbit shifts and the glass's ε∞, which are VASP's.", "check_against_measurements": {"summary": "This method failed its check, against 20 barriers for holes by photoemission on MoS₂ and WS₂ of one or more layers. A change of insulator was 1.31 eV off (root mean square), where 0.5 was allowed and predicting no change gives 1.28. The values were 1.0 eV off, and the worst, one each of TiO₂ and ZnO, 2.5 eV. Three changes of channel on silica were 0.95 eV off, against 0.57. Six conduction edges by internal photoemission were from 0.4 eV too low to 1.4 eV too high. These figures are from before hydrogen was tethered to the anions in the melt. The channel's gap, which the barrier for electrons subtracts, is unchecked, as are the density, the permittivity and the bonds.", "properties": {}}, "caveats": ["The barriers rest on the dipoles of the film's faces, which the potential and the assumed amount of hydrogen set, and the standard errors leave that out. The potential feels no long-range field, and nothing keeps a film unpolarised. So a stack's barriers are for the film's middle, between faces whose own can differ by 2 eV. An insulator that is grown on a sheet may meet it quite differently, and its screening of the sheet's gap isn't included.", "A stack has a gap if r²SCAN gives it over 0.3 eV at its one k-point. The others are averaged in, and the mean is unsound if they are the majority.", "By our own rule, a cell is partly crystallised if its cations' strongest Bragg peak is over half a perfect crystal's. Glassy ones have 0.15 to 0.4 of it, and some lie between.", "The hybrid's gaps of these glasses can miss those of real films by about 2 eV either way. Silica's is 9.9 eV against a measured 8.9 (Afanas'ev and Stesmans, 2000).", "The quick quench leaves defects in some films, such as molecules of water, or silicon with under four anions."], "this_stack": {"electron_barrier_ev": 1.392, "hole_barrier_ev": 2.703, "r2scan_gap_at_one_k_point_ev": 2.14}, "mean_of_all_stacks": {"electron_barrier_ev": 1.301, "hole_barrier_ev": 2.797, "percent_with_a_gap": 100.0}, "partly_crystallised": false, "strongest_bragg_peak_of_the_cations": 0.294, "closest_pair_across_without_hydrogen": {"atoms": "S–O", "angstrom": 2.99}, "hydrogens_on_no_anion": 0, "oxygens_with_two_or_more_hydrogens": 1, "silicons_with_under_four_anions": 0, "quench_ps": 14.1, "structure_from_learned_potential": {"lattice_angstrom": [[11.0, 0.0, 0.0], [-5.5, 9.526, 0.0], [0.0, 0.0, 27.336]], "sites_fractional": [["Mo", 0.1758, 0.6791, 0.0533], ["S", 0.844, 0.3469, 0.996], ["S", 0.8429, 0.3465, 0.1098], ["Mo", 0.3438, 0.0128, 0.0529], ["S", 0.0102, 0.6797, 0.9961], ["S", 0.0092, 0.6796, 0.11], ["Mo", 0.1767, 0.1794, 0.0528], ["S", 0.8442, 0.846, 0.9962], ["S", 0.8446, 0.8472, 0.1099], ["Mo", 0.3431, 0.5134, 0.0532], ["S", 0.0106, 0.1807, 0.9961], ["S", 0.0105, 0.1804, 0.1097], ["Mo", 0.5112, 0.8471, 0.0529], ["S", 0.1751, 0.5127, 0.9969], ["S", 0.1762, 0.5129, 0.1103], ["Mo", 0.5105, 0.346, 0.053], ["S", 0.1769, 0.0126, 0.9961], ["S", 0.177, 0.0132, 0.1098], ["Mo", 0.6778, 0.6798, 0.0533], ["S", 0.3438, 0.3468, 0.9963], ["S", 0.3428, 0.3463, 0.1095], ["Mo", 0.844, 0.0132, 0.0529], ["S", 0.5119, 0.6804, 0.9969], ["S", 0.5106, 0.6813, 0.1098], ["Mo", 0.6778, 0.1799, 0.0526], ["S", 0.3433, 0.8455, 0.9962], ["S", 0.3439, 0.8467, 0.1099], ["Mo", 0.8437, 0.5127, 0.0529], ["S", 0.5104, 0.1797, 0.9959], ["S", 0.5117, 0.1793, 0.1093], ["Mo", 0.0105, 0.8461, 0.053], ["S", 0.677, 0.513, 0.9962], ["S", 0.6777, 0.5125, 0.1098], ["Mo", 0.0093, 0.3466, 0.0532], ["S", 0.6775, 0.0131, 0.9958], ["S", 0.6778, 0.014, 0.1098], ["Ta", 0.8062, 0.6783, 0.5717], ["O", 0.0293, 0.7357, 0.4433], ["O", 0.9737, 0.7177, 0.7967], ["Ta", 0.5119, 0.407, 0.6372], ["Ta", 0.1562, 0.7697, 0.8263], ["O", 0.8469, 0.1573, 0.4342], ["Ta", 0.6553, 0.7939, 0.81], ["Si", 0.5427, 0.1277, 0.6112], ["O", 0.8051, 0.1758, 0.3375], ["O", 0.2981, 0.859, 0.2972], ["Ta", 0.0571, 0.8799, 0.6714], ["O", 0.6686, 0.7195, 0.5858], ["Ta", 0.9482, 0.3467, 0.7003], ["O", 0.9556, 0.0843, 0.2257], ["O", 0.5324, 0.6535, 0.4006], ["O", 0.561, 0.4156, 0.7093], ["Ta", 0.1706, 0.4727, 0.6015], ["O", 0.3418, 0.5454, 0.9123], ["O", 0.6087, 0.045, 0.6367], ["O", 0.4171, 0.7156, 0.3181], ["O", 0.0006, 0.2977, 0.2778], ["O", 0.9891, 0.0744, 0.3196], ["O", 0.2024, 0.9341, 0.8483], ["O", 0.8102, 0.634, 0.3908], ["O", 0.5115, 0.5293, 0.2037], ["O", 0.4624, 0.4172, 0.8656], ["O", 0.2714, 0.9251, 0.4758], ["O", 0.5287, 0.9873, 0.5033], ["O", 0.5869, 0.3888, 0.2851], ["O", 0.4949, 0.8127, 0.573], ["O", 0.5731, 0.7569, 0.4883], ["O", 0.3033, 0.6265, 0.6369], ["O", 0.5306, 0.2343, 0.4724], ["O", 0.1546, 0.2685, 0.5809], ["O", 0.6204, 0.6098, 0.7907], ["Si", 0.5341, 0.6149, 0.458], ["O", 0.0839, 0.5366, 0.4666], ["O", 0.993, 0.545, 0.8493], ["O", 0.6581, 0.9321, 0.3837], ["O", 0.3952, 0.0431, 0.5809], ["O", 0.03, 0.3829, 0.389], ["O", 0.3089, 0.3639, 0.7749], ["O", 0.8542, 0.3333, 0.637], ["O", 0.2723, 0.3161, 0.2751], ["O", 0.8448, 0.8628, 0.7861], ["O", 0.0974, 0.3214, 0.658], ["O", 0.6943, 0.8684, 0.6648], ["O", 0.654, 0.6442, 0.3169], ["Si", 0.635, 0.2919, 0.427], ["O", 0.0754, 0.545, 0.6898], ["O", 0.317, 0.2794, 0.6547], ["O", 0.5545, 0.2897, 0.7917], ["O", 0.8349, 0.1432, 0.7061], ["O", 0.455, 0.817, 0.6858], ["O", 0.468, 0.705, 0.8352], ["O", 0.196, 0.8305, 0.6705], ["Ta", 0.5319, 0.7419, 0.6303], ["Ta", 0.259, 0.7073, 0.704], ["O", 0.1177, 0.2926, 0.4839], ["Ta", 0.8408, 0.6145, 0.4625], ["O", 0.4021, 0.2168, 0.2079], ["O", 0.8924, 0.742, 0.7056], ["Ta", 0.9857, 0.3342, 0.4631], ["Si", 0.3209, 0.6173, 0.8641], ["O", 0.9598, 0.7847, 0.6106], ["O", 0.2536, 0.7154, 0.874], ["O", 0.8673, 0.7618, 0.5093], ["Ta", 0.2956, 0.3392, 0.5225], ["O", 0.7289, 0.8741, 0.8724], ["Ta", 0.1972, 0.7301, 0.451], ["O", 0.0899, 0.949, 0.7383], ["O", 0.887, 0.3072, 0.5235], ["Ta", 0.4088, 0.0744, 0.5107], ["Ta", 0.8264, 0.0929, 0.2749], ["Si", 0.2758, 0.7263, 0.3284], ["O", 0.2673, 0.7449, 0.3873], ["Si", 0.158, 0.2179, 0.6374], ["Ta", 0.651, 0.9936, 0.702], ["O", 0.5539, 0.089, 0.7279], ["O", 0.8383, 0.5344, 0.5299], ["O", 0.6247, 0.1556, 0.4003], ["O", 0.2943, 0.1692, 0.5136], ["O", 0.7142, 0.4927, 0.609], ["O", 0.1388, 0.5804, 0.3123], ["O", 0.7157, 0.1309, 0.2343], ["O", 0.6311, 0.9086, 0.7658], ["Ta", 0.704, 0.508, 0.3422], ["Ta", 0.8292, 0.3881, 0.5736], ["O", 0.8065, 0.3721, 0.7338], ["Ta", 0.1061, 0.1352, 0.2687], ["O", 0.8432, 0.4606, 0.3226], ["O", 0.3318, 0.7305, 0.4935], ["O", 0.7939, 0.4122, 0.4427], ["Si", 0.9452, 0.8161, 0.7605], ["Si", 0.4894, 0.8268, 0.5145], ["O", 0.5842, 0.3664, 0.3854], ["O", 0.2056, 0.4899, 0.8289], ["O", 0.5386, 0.2336, 0.6531], ["Ta", 0.5934, 0.7669, 0.3435], ["O", 0.6505, 0.5696, 0.4667], ["O", 0.2973, 0.5775, 0.7391], ["Ta", 0.6121, 0.2807, 0.7275], ["O", 0.0728, 0.0529, 0.6471], ["O", 0.2493, 0.784, 0.7655], ["O", 0.4463, 0.391, 0.5708], ["O", 0.0415, 0.5198, 0.5809], ["O", 0.642, 0.2324, 0.5675], ["Si", 0.2165, 0.4413, 0.7736], ["O", 0.177, 0.0115, 0.2599], ["O", 0.0565, 0.346, 0.7558], ["O", 0.706, 0.9059, 0.2916], ["Ta", 0.4469, 0.3672, 0.2433], ["Ta", 0.981, 0.4039, 0.3277], ["O", 0.2867, 0.5101, 0.5497], ["Si", 0.7336, 0.1003, 0.3909], ["Ta", 0.4877, 0.4198, 0.8025], ["O", 0.5017, 0.5672, 0.6534], ["O", 0.394, 0.4686, 0.4712], ["H", 0.6522, 0.1457, 0.2147], ["H", 0.2576, 0.0472, 0.2375], ["H", 0.5723, 0.6264, 0.2118], ["H", 0.2291, 0.8879, 0.2928], ["H", 0.8289, 0.9237, 0.8771], ["H", 0.9173, 0.5124, 0.8258], ["H", 0.0357, 0.486, 0.8466], ["H", 0.3875, 0.4908, 0.9037]]}, "structure_after_r2scan": {"lattice_angstrom": [[11.0, 0.0, 0.0], [-5.5, 9.526, 0.0], [0.0, 0.0, 27.336]], "sites_fractional": [["Mo", 0.1752, 0.7239, 0.0576], ["S", 0.8421, 0.391, 0.0], ["S", 0.8421, 0.3906, 0.1144], ["Mo", 0.3417, 0.0572, 0.0576], ["S", 0.0087, 0.7238, 0.0003], ["S", 0.0083, 0.7237, 0.1146], ["Mo", 0.1746, 0.2233, 0.0574], ["S", 0.8418, 0.8906, 0.0004], ["S", 0.842, 0.8909, 0.1147], ["Mo", 0.3419, 0.5574, 0.0576], ["S", 0.0085, 0.2239, 0.0001], ["S", 0.0085, 0.2247, 0.1143], ["Mo", 0.5084, 0.8907, 0.0577], ["S", 0.176, 0.5581, 0.0003], ["S", 0.1749, 0.557, 0.1147], ["Mo", 0.5083, 0.3904, 0.0577], ["S", 0.1752, 0.0568, 0.0003], ["S", 0.1744, 0.0567, 0.1146], ["Mo", 0.6753, 0.7243, 0.0576], ["S", 0.3419, 0.3902, 0.0008], ["S", 0.3403, 0.3897, 0.1143], ["Mo", 0.842, 0.0575, 0.0575], ["S", 0.5088, 0.7244, 0.0007], ["S", 0.5086, 0.7243, 0.1148], ["Mo", 0.6752, 0.2242, 0.0571], ["S", 0.3419, 0.8907, 0.0005], ["S", 0.3416, 0.8905, 0.1148], ["Mo", 0.8419, 0.5573, 0.0574], ["S", 0.508, 0.224, 0.0003], ["S", 0.5092, 0.224, 0.1146], ["Mo", 0.0084, 0.8903, 0.0575], ["S", 0.6747, 0.5572, 0.0004], ["S", 0.6757, 0.5575, 0.1147], ["Mo", 0.0088, 0.391, 0.0572], ["S", 0.6749, 0.0568, 0.0002], ["S", 0.6752, 0.058, 0.1143], ["Ta", 0.8041, 0.6617, 0.5677], ["O", 0.0242, 0.7127, 0.4351], ["O", 0.9781, 0.6972, 0.7927], ["Ta", 0.5104, 0.3924, 0.6351], ["Ta", 0.1637, 0.7648, 0.8235], ["O", 0.8424, 0.1381, 0.4338], ["Ta", 0.6606, 0.7781, 0.8065], ["Si", 0.5397, 0.1137, 0.6087], ["O", 0.8223, 0.1577, 0.337], ["O", 0.3017, 0.8537, 0.3072], ["Ta", 0.0556, 0.8644, 0.6681], ["O", 0.6629, 0.6986, 0.5813], ["Ta", 0.9433, 0.3345, 0.6991], ["O", 0.0019, 0.0959, 0.2235], ["O", 0.5375, 0.6386, 0.3973], ["O", 0.5523, 0.3971, 0.7083], ["Ta", 0.1665, 0.4577, 0.6009], ["O", 0.3452, 0.5456, 0.9107], ["O", 0.6089, 0.0338, 0.634], ["O", 0.4261, 0.711, 0.3161], ["O", 0.9987, 0.296, 0.2745], ["O", 0.0333, 0.0866, 0.3146], ["O", 0.2012, 0.929, 0.8426], ["O", 0.7963, 0.6173, 0.3872], ["O", 0.4887, 0.5464, 0.213], ["O", 0.4635, 0.4112, 0.8624], ["O", 0.2579, 0.9035, 0.4762], ["O", 0.5213, 0.9705, 0.4996], ["O", 0.5896, 0.3691, 0.2793], ["O", 0.4992, 0.8037, 0.5707], ["O", 0.5659, 0.7428, 0.4845], ["O", 0.3046, 0.6139, 0.6342], ["O", 0.5219, 0.2093, 0.4671], ["O", 0.1521, 0.2551, 0.5792], ["O", 0.6276, 0.5947, 0.7868], ["Si", 0.5327, 0.6012, 0.455], ["O", 0.0732, 0.5184, 0.4686], ["O", 0.0046, 0.5695, 0.8635], ["O", 0.6531, 0.9148, 0.3814], ["O", 0.3916, 0.0273, 0.5787], ["O", 0.0287, 0.3697, 0.3897], ["O", 0.3026, 0.3542, 0.7747], ["O", 0.8512, 0.3199, 0.6346], ["O", 0.2905, 0.3305, 0.2922], ["O", 0.8511, 0.8465, 0.7847], ["O", 0.0937, 0.3063, 0.6567], ["O", 0.6951, 0.8562, 0.6603], ["O", 0.6297, 0.6054, 0.3111], ["Si", 0.63, 0.2717, 0.4228], ["O", 0.0766, 0.5293, 0.6845], ["O", 0.3148, 0.2684, 0.6524], ["O", 0.5448, 0.2713, 0.7901], ["O", 0.8366, 0.1303, 0.7019], ["O", 0.4558, 0.8034, 0.6829], ["O", 0.4695, 0.6829, 0.8287], ["O", 0.1938, 0.814, 0.6659], ["Ta", 0.5317, 0.7265, 0.6272], ["Ta", 0.2594, 0.6955, 0.7006], ["O", 0.1157, 0.2781, 0.4826], ["Ta", 0.8383, 0.5978, 0.4583], ["O", 0.3414, 0.2277, 0.2171], ["O", 0.8923, 0.7247, 0.7028], ["Ta", 0.981, 0.3157, 0.4618], ["Si", 0.3276, 0.6133, 0.8608], ["O", 0.9545, 0.7687, 0.6076], ["O", 0.2764, 0.7253, 0.8692], ["O", 0.8729, 0.7462, 0.5053], ["Ta", 0.2934, 0.3273, 0.521], ["O", 0.7256, 0.8575, 0.8693], ["Ta", 0.1916, 0.7096, 0.4513], ["O", 0.0918, 0.931, 0.7351], ["O", 0.88, 0.2877, 0.5219], ["Ta", 0.4007, 0.0561, 0.5083], ["Ta", 0.8665, 0.0821, 0.2759], ["Si", 0.2827, 0.7133, 0.3313], ["O", 0.2762, 0.7189, 0.391], ["Si", 0.1547, 0.204, 0.6357], ["Ta", 0.6518, 0.9803, 0.6989], ["O", 0.5529, 0.0721, 0.7259], ["O", 0.8326, 0.5167, 0.5265], ["O", 0.6288, 0.1424, 0.3942], ["O", 0.2923, 0.1569, 0.5121], ["O", 0.7121, 0.4781, 0.6064], ["O", 0.1446, 0.5702, 0.3136], ["O", 0.7332, 0.0873, 0.2351], ["O", 0.6387, 0.8936, 0.7616], ["Ta", 0.6979, 0.4855, 0.3389], ["Ta", 0.8261, 0.3726, 0.5713], ["O", 0.7995, 0.3568, 0.7315], ["Ta", 0.1568, 0.1407, 0.2631], ["O", 0.8434, 0.4446, 0.3225], ["O", 0.3219, 0.7121, 0.4963], ["O", 0.7868, 0.3943, 0.4395], ["Si", 0.948, 0.7972, 0.7577], ["Si", 0.4839, 0.8114, 0.5124], ["O", 0.5762, 0.345, 0.3815], ["O", 0.2015, 0.4872, 0.8279], ["O", 0.5337, 0.2183, 0.651], ["Ta", 0.6008, 0.7533, 0.3404], ["O", 0.6491, 0.5567, 0.4659], ["O", 0.2926, 0.5647, 0.7369], ["Ta", 0.6042, 0.2622, 0.7263], ["O", 0.0711, 0.0387, 0.6451], ["O", 0.2514, 0.7755, 0.7613], ["O", 0.4446, 0.3769, 0.569], ["O", 0.0388, 0.5045, 0.5781], ["O", 0.6368, 0.2186, 0.5647], ["Si", 0.2111, 0.4327, 0.7733], ["O", 0.1803, 0.9799, 0.2628], ["O", 0.0505, 0.338, 0.7552], ["O", 0.7473, 0.8918, 0.2966], ["Ta", 0.4485, 0.3908, 0.252], ["Ta", 0.984, 0.3932, 0.3273], ["O", 0.286, 0.4958, 0.5495], ["Si", 0.7361, 0.0834, 0.3881], ["Ta", 0.485, 0.4081, 0.7993], ["O", 0.5031, 0.554, 0.6523], ["O", 0.3918, 0.4563, 0.4693], ["H", 0.6979, 0.1183, 0.2085], ["H", 0.2537, 0.9933, 0.2401], ["H", 0.5629, 0.6363, 0.2013], ["H", 0.23, 0.878, 0.3003], ["H", 0.8244, 0.9113, 0.8766], ["H", 0.9179, 0.5296, 0.845], ["H", 0.0362, 0.5013, 0.8645], ["H", 0.3883, 0.4883, 0.9033]]}, "definitions": "The barrier for holes is the channel's valence edge less the insulator's, and that for electrons is the insulator's conduction edge less the channel's. By our own rule, the glass's valence edge passes over one filled level for every 20 anions, which in oxides usually puts it 0.2 to 0.7 eV under the highest, and with nitrogen can put it further. Its conduction edge passes over up to as many empty levels that are spread over fewer than ten atoms.", "run_times": ["r²SCAN and HSE06 on the channel in our DFT code, 2 runs (3 to 12 atoms): 8 to 30 s each on 16 vCPUs (AMD EPYC, Intel Xeon).", "melt, quench and vibrations of the glass with PET-MAD, 6 runs (104 atoms): 1,249 to 1,874 s each on 4 vCPUs (AMD EPYC, Intel Xeon).", "r²SCAN relaxation of the glass in our DFT code, 6 runs (104 atoms): 142 to 403 s each on 16 vCPUs (AMD EPYC, Intel Xeon).", "levels of the glass in our DFT code, once with HSE06 and twice with dielectric-dependent PBE0, 6 runs (104 atoms): 232 to 567 s each on 16 vCPUs (AMD EPYC, Intel Xeon).", "melt and quench of the film with PET-MAD, 16 runs (126 atoms): 1,244 to 2,056 s each on 4 vCPUs (AMD EPYC, Intel Xeon).", "relaxation of the sheet on the film with PET-MAD and D3, 16 runs (162 atoms): 260 to 736 s each on 4 vCPUs (AMD EPYC, Intel Xeon).", "r²SCAN+rVV10 relaxation of the stack in our DFT code, 16 runs (162 atoms): 72 to 241 s each on 16 vCPUs (AMD EPYC, Intel Xeon)."]}